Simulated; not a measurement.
{"formula": "KNaNpSe3", "space_group": "P2_1/m", "property": "magnetic ground state among collinear orders", "method": {"name": "r²SCAN+rVV10", "program": "dft", "known_error": "On compounds of Ce, Yb and the actinides in our tests, it told rightly whether a magnet has a net moment or is an antiferromagnet in 29 of 41, and gave moments to 30 of 43 that have no magnetic order."}, "notes": ["The moments are spins alone, and a site's is that within a sphere whose radius is about 0.4 of its atom's shortest bond.", "A label such as Se1 counts that element's sites, in the structure's order.", "The values with spin–orbit coupling rest on a further run, with no atom moved and the spins started along c. All the others leave it out. A small change in an actinide's spin doesn't show that the coupling matters little.", "A partly filled 5f shell has several states in r²SCAN, and a calculation can end in one that is up to 0.1 eV per atom above the lowest, with another gap and another ranking of the magnetic orders.", "The moments on neptunium are the spins alone, without the orbital moment, which opposes the spin and is usually as large or larger. The real moments on neptunium, and their order, may be quite different, or they may vanish.", "The fillings of the 5f orbitals in these states weren't compared, so some of the difference between them may not be a coupling of the spins.", "r²SCAN puts the filled 5f levels of neptunium too high and the empty ones too low, so the real gap may be much wider than r²SCAN's."], "caution": "Some of these results are doubtful; see the notes after them.", "values": {"magnetic_order": "antiferromagnetic", "kind_of_order_is_decided_in_this_method": true, "net_moment_μB_per_formula_unit": 0.0, "site_moments_μB": {"Np": [3.0, -3.0], "Se1": [0.06, -0.06], "Se3": [0.03, -0.03]}, "with_spin_orbit": {"sizes_of_spin_moments_μB": {"Np": 2.83}}, "without_it_on_the_same_k_points": {"sizes_of_spin_moments_μB": {"Np": 3.0}}, "list_of_orders": [{"order": "the ground state's order (spins opposed in all of the Np–Np pairs at 4.23 Å, half at 4.38 Å, half at 6.92 Å and all at 7.88 Å)", "energy_meV_per_magnetic_atom": -85}, {"order": "spins opposed in none of the Np–Np pairs at 4.23 Å, none at 4.38 Å, none at 6.92 Å and all at 7.88 Å", "energy_meV_per_magnetic_atom": -0.4}, {"order": "parallel spins", "energy_meV_per_magnetic_atom": 0}, {"order": "spins opposed in none of the Np–Np pairs at 4.23 Å, none at 4.38 Å, all at 6.92 Å and none at 7.88 Å", "energy_meV_per_magnetic_atom": 0.2}]}, "structure": {"cell": {"a": 7.837, "b": 4.246, "c": 10.139, "beta": 92.92}, "sites": [["K", "2e", 0.0781, 0.25, 0.1656], ["Na", "2e", 0.7616, 0.25, 0.5061], ["Np", "2e", 0.4152, 0.25, 0.8163], ["Se", "2e", 0.1206, 0.25, 0.6675], ["Se", "2e", 0.4387, 0.25, 0.3249], ["Se", "2e", 0.7015, 0.25, 0.0121]], "relaxed_in": "r²SCAN+rVV10", "starting_structure": "a calculated one from the Alexandria database"}, "ground_state": {"method": "r²SCAN+rVV10", "program": "dft", "energy_above_hull_meV_per_atom": 39}, "notes_on_the_results": {"notes": ["By their coarse meshes of k-points, the list's energies can be several meV off.", "Spins are opposed in all of the Np–Np pairs at 4.25 Å and in half at 4.43 Å. The spins form (110) layers 1.2 to 2.5 Å apart, two up and two down.", "This is the lowest state found from ten collinear starts. The list's distances and energies, per Np, are from rougher runs with fewer k-points, on the structure relaxed from parallel spins. With the two compared states relaxed and with the full k-points, this state lies 91 meV per Np below parallel spins. The list leaves out further states, from +0.5 up. In the list, the states at −0.4, 0 and +0.2 are metals."]}}